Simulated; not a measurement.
{"formula": "VO2F", "space_group": "Cc", "property": "effective masses", "method": {"name": "r²SCAN without spin–orbit coupling or phonons, as the bare bands' conductivity masses, averaged over each edge's carriers at 300 K", "program": "The DFT code and BoltzTraP2 26.3.1", "known_error": "We have no test on bands as narrow as its holes', whose masses depend strongly on the functional, and whose real carriers often hop as small polarons, while in our tests the electrons' masses of 12 semiconductors were 8% off HSE06's."}, "notes": ["A carrier's mass is the harmonic mean over directions.", "The distance to the next band is the least at one k-point, among the states within 0.1 eV of the edge.", "Values are capped at 50 mₑ. A heavier mass is only rough, and the interpolation's noise can make it far too light.", "Coordinates of k are in the reciprocal axes of the conventional cell.", "The remaining notes are on the crystal's structure and ground state.", "The gap in r²SCAN is typically 20 to 30% too narrow, by our tests."], "values": {"electron_mass_mₑ": 1.1, "electron_masses_by_direction_mₑ": {"along c": 0.48, "along b": 1.5, "normal to the bc plane": "over 50"}, "electron_density_of_states_mass_mₑ": 3.8, "effective_density_of_conduction_states_at_300_K_per_cm3": 1.8e+20, "conduction_bottom_at": "Γ", "distance_to_the_next_conduction_band_eV": 1.06, "hole_mass_mₑ": 3.3, "hole_masses_by_direction_mₑ": {"at 18° from the normal to the bc plane": 1.9, "at 18° from c": 4.3, "along b": 6.2}, "hole_density_of_states_mass_mₑ": 5.7, "effective_density_of_valence_states_at_300_K_per_cm3": 3.4e+20, "valence_top_at": "near k = (0, 0.2, 0)", "distance_to_the_next_valence_band_eV": 0.06}, "structure": {"cell": {"a": 8.98, "b": 4.993, "c": 5.162, "beta": 122.59}, "sites": [["V", "4a", 0, 0.2336, 0], ["O", "4a", -0.0011, 0.0371, 0.7016], ["O", "4a", 0.2006, 0.3321, 0.1955], ["F", "4a", 0.4137, 0.0355, 0.6915]], "relaxed_in": "r²SCAN", "starting_structure": "a calculated one from the Materials Project"}, "ground_state": {"method": "r²SCAN", "program": "dft", "energy_above_hull_meV_per_atom": 3, "magnetic_order": "none"}, "notes_on_the_results": {"notes": ["Electrons, whose edge lies at Γ: 0.48 mₑ along c, 1.51 along b and 360 normal to the bc plane, with a harmonic mean of 1.09. Their density-of-states mass, with all bands and valleys, is 3.75 mₑ. At the edge's own wavevector, the next band lies 1.37 eV higher. Among the states within 0.1 eV of the edge, that vertical distance falls to about 1.06 eV."]}, "run_times": {"this_property": ["r²SCAN single point with band energies, 3 runs (8 atoms, 120 k-points): from 6 s (bands at 1 k-point) to 13 s (bands at 157 k-points) on 4 vCPUs (AMD EPYC), summing to 31 s.", "r²SCAN single point with band energies, 3 runs (8 atoms, 120 k-points): from 6 s (bands at 292 k-points) to 11 s (bands at 320 k-points) on 16 vCPUs (AMD EPYC), summing to 26 s.", "BoltzTraP2, band interpolation and Boltzmann transport (8 atoms, 4 bands, 679 irreducible k-points): 12 s on 4 vCPUs (Intel Xeon).", "Together these used 9.8 vCPU-minutes."]}}